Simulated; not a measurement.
{"formula": "La4MgAg", "space_group": "P4/mmm", "property": "magnetic moments under pressure", "method": {"name": "r²SCAN, from cells of slightly less and more volume with the shape and atoms relaxed, at 0 K", "program": "dft", "known_error": "In our tests of r²SCAN on three strongly magnetic metals, the net moment's fall with pressure was within 12% of the measured one in two of them, but three times too small in YFe₂, and in 29 crystals whose d ln m/d ln V was 1 or more, another meta-GGA found no magnetic order in half, and typically differed by a factor of two in the rest."}, "notes": ["The remaining notes are on the crystal's structure and ground state.", "r²SCAN can give a metal moments that are too large, or that the real one lacks, and can choose the wrong order."], "structure": {"cell": {"a": 3.883, "c": 12.933}, "sites": [["La", "2g", 0, 0, 0.358], ["La", "2h", 0.5, 0.5, 0.1592], ["Mg", "1a", 0, 0, 0], ["Ag", "1d", 0.5, 0.5, 0.5]], "relaxed_in": "r²SCAN", "starting_structure": "a calculated one from the Alexandria database"}, "values": {"log_moment_slope_with_log_volume": 1.34, "hydrostatic_bulk_modulus_GPa": 31.6}, "ground_state": {"method": "r²SCAN", "program": "dft", "energy_above_hull_meV_per_atom": 12, "magnetic_order": "ferromagnetic", "kind_of_order_is_decided_in_this_method": false}, "notes_on_the_results": {"notes": ["With 2% less and more volume (steps of 0.02 in ln V), and the shape and atoms relaxed, in the same magnetic order, the pressure changes by +0.64 and −0.62 GPa, which is a bulk modulus of 31.6 GPa. Each 1% of volume changes a by 0.27% and c by 0.47%.", "The integral of the spin density's size, which is 0.45 μB per atom, changes by −3.07% when squeezed and by +2.30% when stretched, so d ln m/d ln V is 1.34. The net moment changes by −0.066 and +0.046 μB per formula unit."]}, "run_times": {"this_property": ["r²SCAN relaxation in a fixed cell, 5 runs (6 atoms, 486 k-points, spin-polarised): from 18 s to 49 s (both of those: 3 steps) on 16 vCPUs, summing to 2.4 min."]}}